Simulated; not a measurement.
{"formula": "Cs2Rb5O2Br3", "space_group": "I4/mmm", "property": "spin–orbit splittings at the band edges", "method": {"name": "r²SCAN with spin–orbit coupling", "program": "dft", "known_error": "In our tests on 11 semiconductors with no atom heavier than tellurium, r²SCAN's split-off energies were typically 5% under the measured ones (in Carrier and Wei, arXiv:cond-mat/0403409), while its gaps are usually too narrow, and its spin splittings have had only one test against measurement (Sakano et al., arXiv:1205.3005)."}, "notes": ["The bands, and so the gap, were made self-consistent with spin–orbit coupling, with no atom moved.", "The crystal has an inversion, which with time reversal keeps every level twofold, so no band's spins are split."], "caution": "The crystal's structure or ground state is in some doubt; see the notes after the results.", "values": {"r²SCAN_gap_without_the_coupling_eV": 1.19, "r²SCAN_gap_with_the_coupling_eV": 1.19, "valence_top_at": "Γ", "conduction_bottom_at": "Γ", "valence_spin_splitting_meV": 0, "valence_spin_splitting_coefficient_α_eV_Å": 0, "conduction_spin_splitting_meV": 0, "conduction_spin_splitting_coefficient_α_eV_Å": 0}, "structure": {"cell": {"a": 5.444, "c": 28.388}, "sites": [["Cs", "4e", 0, 0, 0.1919], ["Rb", "2a", 0, 0, 0], ["Rb", "8g", 0, 0.5, 0.093], ["O", "4e", 0, 0, 0.0969], ["Br", "2b", 0, 0, 0.5], ["Br", "4e", 0, 0, 0.3256]], "relaxed_in": "r²SCAN+rVV10", "starting_structure": "a calculated one from the Alexandria database"}, "ground_state": {"method": "r²SCAN+rVV10", "program": "dft", "energy_above_hull_meV_per_atom": 10, "magnetic_order": "none"}, "notes_on_the_results": {"notes": ["Without the coupling, neither edge is a threefold level that lies clear of the other bands, so no split-off energy is given.", "The remaining notes are on the crystal's structure and ground state.", "At its size, the gap in r²SCAN+rVV10 is typically 20 to 40% too narrow, by our tests, and can be under half the real one."]}, "run_times": {"this_property": ["r²SCAN single point, 2 runs (12 atoms): 5 s (25 k-points) and 9 s (100 k-points) on 4 vCPUs (AMD EPYC).", "r²SCAN single point with band energies, 6 runs (12 atoms, 25 k-points): from 5 s (bands at 3 k-points) to 11 s (bands at 6 k-points) on 4 vCPUs, summing to 48 s.", "r²SCAN+SOC single point with band energies (12 atoms, 25 k-points, with a search for the band edges over many further k-points): 14 s on 16 vCPUs (Intel Xeon).", "Together these used 7.9 vCPU-minutes."]}}